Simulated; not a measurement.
{"formula": "SrMgIrO6", "space_group": "P312", "property": "plasma frequency and Fermi velocity", "method": {"name": "r²SCAN", "program": "The DFT code and BoltzTraP2 26.3.1", "known_error": "In our tests on 28 metals, its plasma frequencies missed the measured ones by 13% in the median and were mostly too high, most of all in the magnets Fe and FeSn, at 1.7 and 2.6 times the measured."}, "notes": ["BoltzTraP2 interpolated the bands from 549 irreducible k-points. The sums over the Fermi surface are at 300 K, without spin–orbit coupling. The plasma frequency is Drude's, unscreened. All electrons are taken to have one mean free path λ, which isn't calculated. Correlations that make electrons heavier are left out.", "These are the figures of the magnetic order that is given, and can change much with that order.", "The remaining notes are on the crystal's structure and ground state.", "Without a U, r²SCAN can turn an insulating oxide or halide with moments into a metal.", "The magnetic orders were compared without spin–orbit coupling, which is strong on Ir, and can change which is lowest.", "r²SCAN can give a metal moments that are too large, or that the real one lacks, and can choose the wrong order."], "caution": "The crystal's structure or ground state is in some doubt; see the notes after the results.", "structure": {"cell": {"a": 5.207, "c": 5.3}, "sites": [["Sr", "1a", 0, 0, 0], ["Mg", "1d", "1/3", "2/3", 0.5], ["Ir", "1f", "2/3", "1/3", 0.5], ["O", "6l", 0.387, 0.0261, 0.7005]], "relaxed_in": "r²SCAN", "starting_structure": "a calculated one from the Alexandria database"}, "values": {"plasma_frequency_eV": 0.7, "rms_fermi_velocity_1e5_m_per_s": 1.05, "resistivity_times_mean_free_path_1e-16_ohm_m2": 116, "lowest_plasma_frequency_eV": 0.59, "highest_plasma_frequency_eV": 0.75, "resistivity_times_mean_free_path_along_best_axis_1e-16_ohm_m2": 107, "resistivity_times_mean_free_path_along_worst_axis_1e-16_ohm_m2": 139, "spin_polarisation_of_current_percent": 80}, "ground_state": {"method": "r²SCAN", "program": "dft", "energy_above_hull_meV_per_atom": 167, "magnetic_order": "ferromagnetic", "kind_of_order_is_decided_in_this_method": false}, "notes_on_the_results": {"notes": ["The plasma frequency is 0.75 eV in the ab plane and 0.59 along c, with a root mean square of 0.70.", "The resistivity times λ is 107 × 10⁻¹⁶ Ω m² in the ab plane and 139 along c, with a harmonic mean of 116.", "The mean plasma frequency is 0.66 eV for the majority spin and 0.22 eV for the minority spin, which add in squares. In these sums the two spins have 0.22 and 0.01 states per eV and atom, with root-mean-square velocities of 1.02 and 1.41 × 10⁵ m/s. With one relaxation time, the current's spin polarisation is 80%, in favour of the majority spin.", "The remaining notes are on the crystal's structure and ground state.", "The magnetic order is undecided, since the lowest states are too close to rank with confidence.", "The Ir ions lie on a symmetry axis and, by a rough count from the net moment, may have their d level partly filled. Uniform strains that split it led to no clearly lower state, but no run started from a Jahn–Teller distortion that alternates from ion to ion. So r²SCAN could have missed a gap that needs such a distortion, or an order of the orbitals or charges.", "Spin–orbit coupling takes the ground state's density of states at the Fermi level from 0.30 to 0.40 per eV per atom."]}, "run_times": {"this_property": ["r²SCAN single point with band energies, 5 runs (9 atoms, 1,440 k-points, spin-polarised): from 20 s (bands at 88 k-points) to 36 s (bands at 320 k-points) on 16 vCPUs (AMD EPYC), summing to 2.3 min.", "BoltzTraP2, band interpolation and Boltzmann transport, 3 runs (9 atoms, 5 bands): from 3 s (88 irreducible k-points) to 4 s (549 irreducible k-points) on 4 vCPUs (AMD EPYC), summing to 10 s.", "Together these used 37 vCPU-minutes."]}}